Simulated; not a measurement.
{"formula": "Rb4VBr6", "space_group": "R-3c", "property": "magnetic ordering temperature, exchange couplings and magnons", "method": {"name": "r²SCAN+U+rVV10 (U = 1 eV on V) fit to collinear orders' energies, with a classical Monte Carlo", "program": "The DFT code and UppASD 6.0.2", "known_error": "On oxides and fluorides with a U it was mostly too low, and came within a quarter of the measured ordering temperature for 7 of 9 in our first test but only 1 of 11 in a second, where it gave 0.1 to 2 times the measured one, and it was far too high for a ferromagnetic iodide."}, "notes": ["These values belong to the calculated collinear order, which may well not be the real one, and another order would have others.", "The couplings are from the energies of collinear orders, with the relaxed crystal held. 10 runs were made, in cells of up to 44 atoms. The k-meshes have 8 to 27 points.", "The model leaves out anisotropy, which can hold a collinear order against a small gain.", "The Curie–Weiss temperature is much rougher than an ordering temperature, and can have the wrong sign where couplings compete.", "A coupling's neighbours are the number of such pairs that an atom of its first site has, on average.", "With the same couplings, quantum spins S would have mean-field and Curie–Weiss temperatures (S + 1)/S times as large as these classical ones.", "With a U the couplings and magnons may still be too strong. Classical spins order too low, which can hide that in the temperature.", "The remaining notes are on the crystal's structure and ground state.", "In our tests on five chlorides and bromides, the gap in r²SCAN with a U was up to 1.5 eV too narrow.", "r²SCAN+U+rVV10 can choose the wrong magnetic order, or give one to a crystal that really has none."], "caution": "Some of these results are doubtful; see the notes after them.", "structure": {"cell": {"a": 12.788, "c": 16.127}, "sites": [["Rb", "6a", 0, 0, 0.25], ["Rb", "18e", 0.3728, 0, 0.25], ["V", "6b", 0, 0, 0], ["Br", "36f", 0.0272, 0.1846, 0.4036]], "relaxed_in": "r²SCAN+U+rVV10 (U = 1 eV on V)", "starting_structure": "a guess, made by putting other elements into another crystal's structure, and relaxing or resizing it with learned potentials"}, "values": {"curie_temperature_K": null, "mean_field_temperature_K": null, "curie_weiss_temperature_K": 0.14, "model_keeps_the_order": false, "magnon_bandwidth_meV": null, "mean_spins_with_what_they_induce_μB": {"V": 3.0}, "chief_couplings": [{"pair": "V–V", "distance_Å": 7.86, "neighbours": 6, "J_meV": 0.0}, {"pair": "V–V", "distance_Å": 8.06, "neighbours": 2, "J_meV": -0.03}, {"pair": "V–V", "distance_Å": 9.13, "neighbours": 6, "J_meV": 0.01}]}, "ground_state": {"method": "r²SCAN+U+rVV10", "program": "dft", "energy_above_hull_meV_per_atom": 1, "magnetic_order": "ferromagnetic", "kind_of_order_is_decided_in_this_method": false}, "notes_on_the_results": {"notes": ["They are fitted to E = −Σ J e·e over pairs of unit vectors, so a positive J favours parallel spins. There are 3 couplings, out to 9.1 Å, which take in those of longer bonds. The fit misses the energies by 0.00 meV per spin, where those energies span 0.12 meV per spin. One of the orders lies 0.06 meV per spin below the calculated order.", "All of one atom's couplings add up to: V +0.03 meV.", "Cooled in UppASD, the model ends in another collinear order, 0.05 meV per spin below this order. That gain is 75.7% of the cooled state's energy. In that state the V–V pairs at 7.86 Å that are parallel in this order have a mean cosine of −1.00, and the V–V pairs at 8.06 Å that are parallel in this order have a mean cosine of −1.00.", "In a classical Monte Carlo (UppASD) the cooled state orders at 0.42 K, against 0.56 K in mean field. Since that state isn't the collinear order that was calculated, neither of its temperatures is given as a value. The order's stiffness depends on distant couplings, which stand in for all longer ones, so the Monte Carlo's figure is rough.", "The remaining notes are on the crystal's structure and ground state.", "The magnetic order is undecided, since the lowest states are too close to rank with confidence. The spins lie 7.9 Å or more apart and hardly couple, so they would be paramagnetic at all but the lowest temperatures.", "The gap depends on the order: in r²SCAN+U+rVV10 and on the same k-points, another state, with opposed spins and no net moment, has a gap that is 0.08 eV wider."]}, "run_times": {"this_property": ["r²SCAN+U+rVV10 single point, 10 runs (spin-polarised): from 15 s (22 atoms, 3×3×3 k-mesh) to 54 s (44 atoms, 8 k-points) on 16 vCPUs (Intel Xeon), summing to 4.6 min.", "UppASD, classical Heisenberg Monte Carlo temperature scan with the model's ground state (2 spins and 14 couplings per cell, supercells of some thousands of spins): 34 s on 16 vCPUs (AMD EPYC).", "Together these used 82 vCPU-minutes."]}}